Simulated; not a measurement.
{"formula": "V5Ru6Ga", "space_group": "Cmmm", "property": "orbital make-up of the electronic states", "method": {"name": "r²SCAN, with Löwdin's projections of the states", "program": "our DFT code", "known_error": "In our tests on 61 crystals, our DFT code and VASP agreed within 0.05 eV on a centre and 1 point on a share nine times in ten, but another choice of orbitals often changes a share by 10 to 60% of itself, and typically moves a centre by 0.1 eV, or by 0.3 for an early metal's d and 0.7 for a metal's p."}, "notes": ["Our DFT code projects the states on free atoms' orbitals, made orthogonal by Löwdin's method, and our own script averages over energy, so counts and shares are approximate.", "A shell's centre is the mean energy of the middle 80% of its filled states, over all its element's atoms, and its marks are the means around their 10% and 90% points. Its count includes its share of the bonds, so a formally empty shell has one too.", "Energies are from the Fermi level, and states are counted down to −12 eV, or −17 for V 3d, Ga 4s and Ga 4p. A shell may have gaps between its marks, so its centre is a mean and needn't be a level. Weight in a distant band can pull a mark far out, and the centre too.", "Densities of states are of both spins, and are converged to about 5%, except beside narrow peaks and in dips. Those at the Fermi level are averaged over about 0.1 eV, so beside a steep edge they take in its tail.", "The rest of the states lies in shells that aren't named, such as most elements' outer s, or in no orbital, as between the atoms. Most metals' empty p shells aren't projected on, so their neighbours' counts and shares take in part of that weight.", "The remaining notes are on the crystal's structure and ground state.", "r²SCAN can give a metal moments that are too large, or that the real one lacks, and can choose the wrong order."], "structure": {"cell": {"a": 4.213, "b": 12.733, "c": 5.988}, "sites": [["V", "2a", 0, 0, 0], ["V", "4i", 0, 0.3294, 0], ["V", "4j", 0, 0.3351, 0.5], ["Ru", "4l", 0, 0.5, 0.2483], ["Ru", "8n", 0, 0.166, 0.2527], ["Ga", "2d", 0, 0, 0.5]], "relaxed_in": "r²SCAN", "starting_structure": "a calculated one from the Alexandria database"}, "values": {"filled_shells": {"V 3d": {"electrons_per_atom": 3.7, "centre_eV": -2.78, "lower_mark_eV": -5.0, "upper_mark_eV": -0.4}, "Ru 4d": {"electrons_per_atom": 7.3, "centre_eV": -3.44, "lower_mark_eV": -5.2, "upper_mark_eV": -1.6}, "Ga 4s": {"electrons_per_atom": 1.1, "centre_eV": -8.04, "lower_mark_eV": -9.3, "upper_mark_eV": -2.5}, "Ga 4p": {"electrons_per_atom": 2.4, "centre_eV": -4.22, "lower_mark_eV": -6.3, "upper_mark_eV": -1.3}}, "states_at_the_fermi_level_per_eV_per_atom": 0.7, "mean_states_per_eV_per_atom_in_ranges_from_the_fermi_level": {"−1.5 to 0 eV": 0.53, "−0.3 to 0 eV": 0.67, "0 to 0.3 eV": 0.84, "0 to 1.5 eV": 1.68}, "shares_at_the_fermi_level_percent": {"V 3d": 67, "Ru 4d": 28, "Ga 4p": 1, "the rest": 3}, "states_at_the_fermi_level_per_eV_per_atom_of_its_element": {"V 3d": 1.13, "Ru 4d": 0.39, "Ga 4s": 0.019, "Ga 4p": 0.085}}, "ground_state": {"method": "r²SCAN", "program": "our DFT code", "energy_above_hull_meV_per_atom": 15, "magnetic_order": "ferromagnetic"}, "notes_on_the_results": {"notes": ["Within 1.5 eV of the Fermi level the density of states, per eV and atom and averaged over about 0.1 eV, is highest (2.41) at +0.70 eV. Within 1.5 eV of the Fermi level it is lowest (0.28) at −0.75 eV."]}, "run_times": {"this_property": ["Our DFT code, r²SCAN single point with density of states (12 atoms, 486 k-points, 2,816-point k-mesh for the density of states, spin-polarised): 1.7 min on 16 vCPUs (AMD EPYC)."]}}